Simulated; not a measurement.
{"formula": "Sc3Ir4Zn", "space_group": "R-3m", "property": "plasma frequency and Fermi velocity", "method": {"name": "r²SCAN", "program": "The DFT code and BoltzTraP2 26.3.1", "known_error": "In our tests on 28 metals, its plasma frequencies missed the measured ones by 13% in the median and were mostly too high, most of all in the magnets Fe and FeSn, at 1.7 and 2.6 times the measured."}, "notes": ["BoltzTraP2 interpolated the bands from 512 irreducible k-points. The sums over the Fermi surface are at 300 K, without spin–orbit coupling. The plasma frequency is Drude's, unscreened. All electrons are taken to have one mean free path λ, which isn't calculated. Correlations that make electrons heavier are left out."], "caution": "The crystal's structure or ground state is in some doubt; see the notes after the results.", "values": {"plasma_frequency_eV": 5.82, "rms_fermi_velocity_1e5_m_per_s": 7.88, "resistivity_times_mean_free_path_1e-16_ohm_m2": 11.9, "lowest_plasma_frequency_eV": 5.73, "highest_plasma_frequency_eV": 5.99, "resistivity_times_mean_free_path_along_best_axis_1e-16_ohm_m2": 11.3, "resistivity_times_mean_free_path_along_worst_axis_1e-16_ohm_m2": 12.2}, "structure": {"cell": {"a": 4.472, "c": 21.842}, "sites": [["Sc", "3a", 0, 0, 0], ["Sc", "6c", 0, 0, 0.246], ["Ir", "6c", 0, 0, 0.1248], ["Ir", "6c", 0, 0, 0.3756], ["Zn", "3b", 0, 0, 0.5]], "relaxed_in": "r²SCAN", "starting_structure": "a guess, made by putting other elements into another crystal's structure, and relaxing or resizing it with learned potentials"}, "ground_state": {"method": "r²SCAN", "program": "dft", "energy_above_hull_meV_per_atom": 14, "magnetic_order": "none"}, "notes_on_the_results": {"notes": ["The plasma frequency is 5.73 eV in the ab plane and 5.99 along c, with a root mean square of 5.82. On their own k-mesh, these sums have 0.33 states per eV and atom at the Fermi level.", "The resistivity times λ is 12.2 × 10⁻¹⁶ Ω m² in the ab plane and 11.3 along c, with a harmonic mean of 11.9.", "The remaining notes are on the crystal's structure and ground state.", "Another structure of this formula, one from Alexandria in space group P4/mmm, lies 11 meV per atom below the crystal."]}, "run_times": {"this_property": ["r²SCAN single point with band energies, 2 runs (8 atoms, 392 k-points): 15 s (bands at 88 k-points) and 20 s (bands at 169 k-points) on 4 vCPUs (AMD EPYC).", "r²SCAN single point with band energies, 3 runs (8 atoms, 392 k-points): from 10 s (bands at 512 k-points) to 13 s (bands at 320 k-points) on 16 vCPUs (AMD EPYC), summing to 34 s.", "BoltzTraP2, band interpolation and Boltzmann transport, 3 runs (8 atoms): from 8 s (3 bands, 88 irreducible k-points) to 11 s (4 bands, 512 irreducible k-points) on 4 vCPUs (Intel Xeon), summing to 28 s.", "Together these used 13 vCPU-minutes."]}}